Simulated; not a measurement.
{"formula": "GdCl4", "space_group": "C2/m", "property": "orbital make-up of the electronic states", "method": {"name": "r²SCAN+rVV10, with Löwdin's projections of the states", "program": "our DFT code", "known_error": "In our tests on 61 crystals, our DFT code and VASP agreed within 0.05 eV on a centre and 1 point on a share nine times in ten, but another choice of orbitals often changes a share by 10 to 60% of itself, and typically moves a centre by 0.1 eV, or by 0.3 for an early metal's d and 0.7 for a metal's p."}, "notes": ["Our DFT code projects the states on free atoms' orbitals, made orthogonal by Löwdin's method, and our own script averages over energy, so counts and shares are approximate.", "A shell's centre is the mean energy of the middle 80% of its filled states, over all its element's atoms, and its marks are the means around their 10% and 90% points. Its count includes its share of the bonds, so a formally empty shell has one too.", "r²SCAN puts Gd's filled 4f states about 3 eV too high, and its empty ones too low.", "Energies are from the valence-band top, and states are counted down to −12 eV, or −17 for Gd 5d and Cl 3p. A shell may have gaps between its marks, so its centre is a mean and needn't be a level. Weight in a distant band can pull a mark far out, and the centre too.", "The shares of the highest filled and the lowest empty state are means over any states that are degenerate with them. Those within 0.3 eV can differ, since a flatter band nearby can outweigh that state.", "The rest of the states lies in shells that aren't named, such as most elements' outer s, or in no orbital, as between the atoms. Most metals' empty p shells aren't projected on, so their neighbours' counts and shares take in part of that weight.", "The d shell of Gd is wide enough to take in part of the neighbours' states, so its weight in the filled states can be too high.", "These states are calculated without spin–orbit coupling, which would split Gd 4f.", "The remaining notes are on the crystal's structure and ground state.", "The gap of a halide in r²SCAN+rVV10 is typically 25 to 35% too narrow, by our tests.", "r²SCAN+rVV10 can choose the wrong magnetic order, or give one to a crystal that really has none."], "caution": "The crystal's structure or ground state is in some doubt; see the notes after the results.", "values": {"filled_shells": {"Gd 5d": {"electrons_per_atom": 1.6, "centre_eV": null, "lower_mark_eV": null, "upper_mark_eV": -1.7}, "Gd 4f": {"electrons_per_atom": 7.1, "centre_eV": -3.94, "lower_mark_eV": -4.0, "upper_mark_eV": -3.7}, "Cl 3p": {"electrons_per_atom": 5.3, "centre_eV": -2.13, "lower_mark_eV": -3.7, "upper_mark_eV": -0.7}}, "shares_within_0.3_eV_of_the_valence_band_top_percent": {"Cl 3p": 99, "the rest": 1}, "shares_within_0.3_eV_of_the_conduction_band_bottom_percent": {"Gd 4f": 93, "Cl 3p": 5, "Gd 5d": 1, "the rest": 1}, "shares_of_the_highest_filled_state_percent": {"Cl 3p": 99}, "shares_of_the_lowest_empty_state_percent": {"Gd 4f": 95, "Cl 3p": 4, "the rest": 1}}, "structure": {"cell": {"a": 7.242, "b": 12.464, "c": 6.887, "beta": 99.69}, "sites": [["Gd", "4g", 0, 0.1697, 0], ["Cl", "4i", 0.0556, 0, 0.7748], ["Cl", "4i", 0.3911, 0, 0.5731], ["Cl", "8j", 0.1816, 0.2826, 0.7597]], "relaxed_in": "r²SCAN+rVV10", "starting_structure": "a calculated one from the Open Quantum Materials Database"}, "ground_state": {"method": "r²SCAN+rVV10", "program": "our DFT code", "energy_above_hull_meV_per_atom": 81, "magnetic_order": "antiferromagnetic"}, "notes_on_the_results": {"notes": ["Part of Gd 5d lies far down, among the s bands, which pull its lower mark down to −14.2 eV, and can pull its centre too, which comes out at −4.12 eV, so neither is given as a value.", "The remaining notes are on the crystal's structure and ground state.", "The crystal's relaxation moved far from the starting structure."]}, "run_times": {"this_property": ["Our DFT code, r²SCAN+rVV10 single point with density of states (10 atoms, 4×4×4 k-mesh, 648-point k-mesh for the density of states, spin-polarised): 59 s on 16 vCPUs (AMD EPYC)."]}}